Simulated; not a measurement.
{"material": "amorphous SiO₂/largely crystalline HfO₂ with an oxide layer of 75% Ac and 25% Eu", "family": "dipole layers between amorphous silica and largely crystalline hafnia", "design": {"dopant": "Eu", "codopant": "Ac", "share": 75}, "added_cations_1e14_per_cm2": {"Ac": 5.44, "Eu": 1.81}, "method": "Learned potentials made this structure. NEP89 quenched the two films, and PET-MAD relaxed them, and then, with every mass set to 25 u, melted the middle of the stack at 5000 K, held it at 3200 K for 4.5 ps, cooled it to 1400 K in 9 ps and then to 100 K, and relaxed it. r²SCAN in VASP at 420 eV (PAW, Γ point, dipole correction) then relaxed it for up to 12 steps, towards 0.12 eV/Å. Atoms tagged 0 stayed where the potentials put them, and those tagged 2 moved as one body. A threshold shift is the vacuum step of a blank, which is the same stack with a layer of HfO₂, less this stack's. The learned potential is poor for open 4f shells, so it melted Y in place of Eu, and only the DFT relaxation tells the two apart. There Eu is trivalent, with its 4f electrons held in the core, so their levels are left out of the gap. Our DFT code has no PAW file of Eu, Gd or Yb with 4f in the core, so VASP calculated these cells. The undoped ones are our DFT code's.", "check_against_measurements": "This method missed its check: for six elements, differences between mean shifts were 0.32 V off, where 0.25 was allowed and predicting no change gives 0.44. That supports a large change's direction, and not its size. The other quantities are unchecked. No measured shift was compared for Ac. No measured shift was compared for Eu.", "limits": "There is no silicon channel, gate metal or fixed charge, and the layer was put at the interface by hand. The potentials have no explicit long-range electrostatics. PET-MAD's energies favour large dipoles more than r²SCAN's do, so it probably exaggerates differences between layers. The slab's free faces can set its gap. The melt's height is fixed by an assumed volume for each oxide, which the added thickness mostly repeats.", "note": "This is one small glass. Its step scatters from glass to glass by 0.6 to 1.2 V, depending on the layer, so only the mean of many is a prediction. A state's shares are of its weight inside VASP's PAW spheres, and another division would give other shares.", "zero_of_the_shifts": "The blank only adds HfO₂ to HfO₂, which should shift nothing, yet its vacuum step lies 0.26 ± 0.05 V from that of the stack with no layer, for an unknown cause. So the zero of these shifts is unsure by about that much, and those from the blank were mostly more negative than the measured ones.", "threshold_shift_of_all_cells_V": {"mean": -0.591, "standard_error": 0.068, "cells": 127, "mean_from_the_stack_with_no_layer": -0.326}, "r2SCAN": {"vacuum_step_hafnia_less_silica_eV": -2.245, "slab_gap_eV": 3.048, "highest_filled_state_shares": {"O": 0.97, "Si": 0.0, "Hf": 0.0, "Ac": 0.02, "Eu": 0.01}, "lowest_empty_state_shares": {"O": 0.14, "Si": 0.0, "Hf": 0.86, "Ac": 0.0, "Eu": 0.0}, "threshold_shift_V": 0.42, "largest_force_left_eV_per_angstrom": 0.27, "dopants": {"Ac": {"effective_coordination_number": 5.65, "oxygen_bond_angstrom": 2.527, "share_of_its_oxygens_on_Si": 0.7, "share_of_its_oxygens_on_Hf": 0.3}, "Eu": {"effective_coordination_number": 4.65, "oxygen_bond_angstrom": 2.263, "share_of_its_oxygens_on_Si": 0.3, "share_of_its_oxygens_on_Hf": 0.7}}, "Si_O_Si_bridges": 39, "oxygens_on_one_Si": 18, "O_O_bonds": 0}, "structure_from_the_learned_potentials": {"cell_angstrom": [10.5, 10.5, 30.0], "elements": "O Si O O O O O O Si Si O O O Si O O O Si O O Si O O O Si Si O Si Si Si Si O O O O O O Si Si O Si O Si O O O O O Si Si O O O Si O O O Si O O Si O Si O O Si Si O O O O O Hf O O O Hf O O O O O O O O O Hf O Hf O O O O O O O Hf O O O O O Hf O Hf O O O Hf O Hf Hf Hf O O O Hf O Hf Hf O O O Hf Hf O Hf O Hf O O Hf O O O Hf O Hf Hf Hf O Hf O O O O O Ac O O O Ac O O O Ac Ac Ac O O Eu Eu O Ac", "tags": "11000011000111110101000110110001100010001001010111000100100101010110100021211122221122221212212211122111121222221212111121122122212211111212211111111111111111111111", "positions_angstrom": [[3.502, 1.354, 19.026], [0.735, 1.222, 9.503], [7.84, 9.416, 5.878], [8.157, 5.403, 7.667], [1.144, 0.239, 6.125], [3.814, 4.537, 5.865], [6.43, 8.857, 10.881], [6.497, 0.845, 10.04], [5.002, 1.686, 6.4], [2.759, 5.348, 6.828], [5.724, 2.92, 5.655], [3.164, 10.322, 12.413], [4.239, 9.959, 9.983], [2.898, 9.833, 10.905], [8.688, 2.558, 12.28], [4.867, 7.5, 12.67], [7.448, 3.324, 9.176], [3.259, 3.101, 15.574], [1.737, 1.59, 8.247], [2.22, 8.348, 10.973], [8.158, 5.497, 6.04], [0.932, 2.723, 5.927], [3.029, 6.828, 6.246], [9.178, 5.036, 10.008], [0.65, 8.357, 11.553], [9.995, 9.21, 8.93], [9.996, 8.444, 10.361], [10.343, 2.733, 12.121], [6.322, 9.556, 6.444], [4.019, 7.942, 6.862], [8.679, 4.283, 8.718], [5.3, 5.613, 10.224], [3.454, 1.695, 14.742], [1.177, 5.092, 6.727], [6.14, 9.698, 8.062], [0.122, 8.522, 5.882], [0.117, 4.264, 12.606], [4.744, 5.787, 8.724], [5.435, 4.437, 6.109], [9.903, 0.354, 8.98], [7.571, 3.291, 13.23], [5.652, 0.36, 5.784], [0.051, 3.935, 6.505], [6.724, 4.237, 12.093], [9.838, 3.474, 7.899], [5.19, 2.98, 10.365], [8.956, 8.503, 7.918], [1.718, 0.27, 10.351], [2.266, 2.381, 18.577], [6.221, 2.28, 9.288], [4.578, 7.365, 8.299], [5.369, 8.294, 6.03], [9.338, 4.465, 5.551], [6.114, 8.524, 12.578], [8.583, 6.984, 5.64], [2.973, 9.179, 6.772], [0.241, 2.356, 10.56], [1.333, 9.26, 6.729], [5.412, 1.902, 7.946], [4.105, 4.284, 12.292], [9.041, 8.372, 6.296], [5.882, 9.958, 13.316], [1.845, 1.586, 6.627], [7.456, 7.794, 13.27], [5.596, 4.886, 7.671], [5.309, 4.359, 11.273], [5.862, 9.847, 9.701], [3.397, 1.702, 6.218], [0.605, 6.875, 12.177], [3.217, 5.222, 8.411], [0.969, 8.95, 8.285], [6.674, 5.241, 5.41], [6.509, 7.905, 24.163], [10.247, 1.322, 16.0], [10.465, 6.166, 24.537], [9.288, 6.155, 20.88], [9.745, 10.349, 17.067], [4.174, 9.995, 17.179], [2.407, 9.662, 24.584], [5.212, 9.654, 24.533], [2.726, 4.407, 22.76], [0.006, 4.418, 22.573], [6.345, 1.058, 18.829], [7.4, 2.852, 17.218], [2.408, 6.156, 24.578], [7.982, 0.908, 22.772], [6.508, 0.905, 24.16], [7.654, 9.658, 24.59], [2.823, 5.809, 19.018], [0.012, 0.909, 22.576], [4.751, 3.56, 15.933], [10.458, 2.669, 24.527], [2.732, 0.907, 22.769], [7.467, 6.388, 17.024], [5.262, 7.899, 22.575], [7.984, 7.912, 22.779], [5.127, 1.174, 20.377], [6.733, 7.363, 19.732], [9.726, 7.708, 18.653], [5.255, 4.404, 22.567], [2.402, 2.661, 24.579], [10.098, 8.937, 15.59], [7.906, 2.518, 19.113], [3.537, 7.809, 19.029], [5.423, 4.31, 20.5], [0.014, 7.923, 22.584], [4.096, 2.823, 20.956], [7.978, 4.413, 22.767], [3.846, 6.156, 23.05], [7.649, 2.658, 24.578], [9.096, 6.162, 23.063], [1.258, 4.41, 24.157], [2.844, 9.782, 18.531], [5.261, 0.901, 22.572], [4.365, 9.77, 20.722], [5.211, 6.15, 24.529], [8.262, 6.313, 18.886], [9.074, 0.817, 18.866], [0.104, 7.958, 20.446], [0.973, 7.486, 16.246], [5.207, 2.657, 24.526], [1.318, 9.559, 20.209], [2.432, 2.748, 17.001], [1.264, 7.912, 24.167], [1.258, 0.911, 24.161], [1.313, 6.217, 20.327], [3.847, 9.658, 23.055], [7.654, 6.155, 24.588], [9.092, 2.662, 23.053], [4.219, 6.067, 20.907], [10.464, 9.67, 24.548], [3.842, 2.658, 23.049], [9.463, 4.495, 18.774], [9.338, 9.56, 20.966], [6.629, 2.617, 20.737], [0.068, 4.501, 20.388], [1.918, 6.097, 17.367], [6.504, 4.406, 24.155], [10.42, 0.667, 20.4], [9.1, 9.662, 23.067], [2.732, 7.91, 22.772], [5.039, 7.872, 20.439], [1.859, 3.77, 19.407], [9.588, 2.63, 20.787], [2.199, 7.83, 14.82], [6.64, 2.248, 13.999], [0.344, 9.46, 12.628], [2.876, 6.287, 13.099], [4.463, 4.652, 18.694], [8.262, 4.407, 14.164], [2.343, 4.206, 14.833], [6.006, 0.807, 16.344], [1.27, 9.353, 17.381], [7.867, 9.787, 16.507], [6.996, 4.615, 19.257], [8.924, 5.981, 12.029], [1.487, 10.467, 14.343], [10.444, 3.778, 15.2], [1.084, 1.306, 18.818], [0.562, 1.879, 13.28], [8.27, 7.781, 15.391], [6.143, 4.599, 17.113], [10.056, 6.297, 15.469], [4.808, 1.472, 12.664]]}, "structure_after_r2SCAN": {"cell_angstrom": [10.5, 10.5, 30.0], "elements": "O Si O O O O O O Si Si O O O Si O O O Si O O Si O O O Si Si O Si Si Si Si O O O O O O Si Si O Si O Si O O O O O Si Si O O O Si O O O Si O O Si O Si O O Si Si O O O O O Hf O O O Hf O O O O O O O O O Hf O Hf O O O O O O O Hf O O O O O Hf O Hf O O O Hf O Hf Hf Hf O O O Hf O Hf Hf O O O Hf Hf O Hf O Hf O O Hf O O O Hf O Hf Hf Hf O Hf O O O O O Ac O O O Ac O O O Ac Ac Ac O O Eu Eu O Ac", "tags": "11000011000111110101000110110001100010001001010111000100100101010110100021211122221122221212212211122111121222221212111121122122212211111212211111111111111111111111", "positions_angstrom": [[4.086, 1.701, 18.592], [0.733, 1.24, 9.501], [7.84, 9.416, 5.878], [8.157, 5.403, 7.667], [1.144, 0.239, 6.125], [3.814, 4.537, 5.865], [6.406, 8.915, 10.856], [6.432, 0.872, 10.043], [5.002, 1.686, 6.4], [2.759, 5.348, 6.828], [5.724, 2.92, 5.655], [3.287, 10.345, 12.299], [4.197, 9.913, 9.861], [2.889, 9.818, 10.84], [8.874, 2.848, 12.331], [4.871, 7.542, 12.597], [7.448, 3.324, 9.176], [3.493, 3.292, 15.325], [1.737, 1.59, 8.247], [2.13, 8.377, 10.986], [8.158, 5.497, 6.04], [0.932, 2.723, 5.927], [3.029, 6.828, 6.246], [9.269, 5.036, 9.953], [0.562, 8.558, 11.61], [9.995, 9.21, 8.93], [9.951, 8.468, 10.367], [10.528, 2.945, 12.073], [6.322, 9.556, 6.444], [4.019, 7.942, 6.862], [8.679, 4.283, 8.718], [5.324, 5.661, 10.215], [3.669, 1.861, 14.55], [1.177, 5.092, 6.727], [6.14, 9.698, 8.062], [0.122, 8.522, 5.882], [0.329, 4.499, 12.46], [4.744, 5.787, 8.724], [5.435, 4.437, 6.109], [9.903, 0.354, 8.98], [7.642, 3.42, 13.223], [5.652, 0.36, 5.784], [0.051, 3.935, 6.505], [6.767, 4.281, 12.056], [9.838, 3.474, 7.899], [5.193, 3.058, 10.309], [8.956, 8.503, 7.918], [1.743, 0.288, 10.296], [2.755, 2.652, 18.322], [6.209, 2.306, 9.273], [4.578, 7.365, 8.299], [5.369, 8.294, 6.03], [9.338, 4.465, 5.551], [6.118, 8.552, 12.535], [8.583, 6.984, 5.64], [2.973, 9.179, 6.772], [0.307, 2.425, 10.529], [1.333, 9.26, 6.729], [5.412, 1.902, 7.946], [4.14, 4.283, 12.274], [9.041, 8.372, 6.296], [5.983, 9.96, 13.36], [1.845, 1.586, 6.627], [7.494, 7.807, 13.095], [5.596, 4.886, 7.671], [5.335, 4.41, 11.265], [5.828, 9.856, 9.67], [3.397, 1.702, 6.218], [0.417, 7.193, 12.429], [3.217, 5.222, 8.411], [0.969, 8.95, 8.285], [6.674, 5.241, 5.41], [6.974, 8.181, 23.808], [10.54, 1.404, 15.897], [10.93, 6.442, 24.181], [9.7, 6.408, 20.556], [9.962, 10.402, 16.875], [4.379, 10.129, 16.859], [2.872, 9.938, 24.228], [5.677, 9.93, 24.178], [3.19, 4.683, 22.404], [0.471, 4.694, 22.218], [6.823, 1.152, 18.584], [7.909, 2.889, 16.876], [2.873, 6.433, 24.222], [8.446, 1.184, 22.417], [6.972, 1.181, 23.804], [8.118, 9.935, 24.234], [3.272, 6.075, 18.716], [0.477, 1.185, 22.221], [4.976, 3.754, 15.713], [10.922, 2.946, 24.172], [3.196, 1.183, 22.413], [7.76, 6.651, 16.772], [5.727, 8.175, 22.22], [8.449, 8.188, 22.424], [5.541, 1.429, 20.04], [7.102, 7.444, 19.497], [10.043, 7.996, 18.326], [5.72, 4.68, 22.212], [2.866, 2.937, 24.223], [10.384, 9.084, 15.396], [8.27, 2.611, 18.781], [3.919, 8.074, 18.765], [5.886, 4.59, 20.102], [0.479, 8.199, 22.228], [4.538, 3.107, 20.634], [8.443, 4.689, 22.411], [4.311, 6.432, 22.695], [8.114, 2.935, 24.223], [9.561, 6.438, 22.708], [1.723, 4.687, 23.801], [3.136, 10.033, 18.262], [5.726, 1.177, 22.217], [4.771, 10.037, 20.435], [5.676, 6.426, 24.173], [8.638, 6.5, 18.524], [9.568, 1.028, 18.624], [0.47, 8.184, 20.098], [1.201, 7.632, 16.081], [5.671, 2.933, 24.17], [1.704, 9.74, 19.967], [2.638, 2.973, 16.748], [1.728, 8.188, 23.811], [1.723, 1.187, 23.806], [1.717, 6.493, 19.991], [4.312, 9.934, 22.7], [8.118, 6.431, 24.232], [9.556, 2.938, 22.698], [4.645, 6.334, 20.599], [10.928, 9.946, 24.192], [4.307, 2.934, 22.694], [10.016, 4.887, 18.361], [9.749, 9.816, 20.66], [7.014, 2.857, 20.389], [0.503, 4.775, 20.011], [2.297, 6.309, 17.135], [6.968, 4.682, 23.8], [10.877, 0.908, 20.116], [9.565, 9.938, 22.712], [3.197, 8.186, 22.416], [5.438, 8.125, 20.101], [2.31, 4.018, 19.163], [10.016, 2.911, 20.452], [2.355, 7.988, 14.632], [6.772, 2.257, 13.878], [0.346, 9.851, 12.471], [2.796, 6.318, 12.914], [4.91, 4.941, 18.389], [8.145, 4.537, 14.295], [2.52, 4.389, 14.65], [6.223, 0.873, 16.006], [1.554, 9.542, 17.199], [8.111, 9.902, 16.313], [7.502, 4.73, 18.849], [8.937, 6.045, 11.924], [1.684, 10.613, 14.242], [10.658, 3.868, 15.152], [1.71, 1.471, 18.714], [0.762, 2.148, 13.257], [8.518, 7.96, 15.108], [6.726, 4.681, 16.478], [10.304, 6.407, 15.406], [4.945, 1.485, 12.458]]}, "run_times": ["melt and quench of 2 cells with the learned potential PET-MAD, 64 runs (164 atoms): 3,180 to 7,196 s each on 4 vCPUs (AMD EPYC).", "r²SCAN relaxation in VASP, 128 runs (164 atoms): 1,221 to 12,076 s each on 16 vCPUs (AMD EPYC, Intel Xeon).", "HSE06 single point in VASP, 4 runs (164 atoms): 1,514 to 2,201 s each on 16 vCPUs (AMD EPYC)."]}